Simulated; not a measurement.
{"material": "amorphous SiO₂/largely crystalline HfO₂ with an oxide layer of 50% Dy and 50% Hg", "family": "dipole layers between amorphous silica and largely crystalline hafnia", "design": {"dopant": "Hg", "codopant": "Dy", "share": 50}, "added_cations_1e14_per_cm2": {"Dy": 3.63, "Hg": 3.63}, "method": "Learned potentials made this structure. NEP89 quenched the two films, and PET-MAD relaxed them, and then, with every mass set to 25 u, melted the middle of the stack at 5000 K, held it at 3200 K for 4.5 ps, cooled it to 1400 K in 9 ps and then to 100 K, and relaxed it. r²SCAN in our DFT code at 500 eV (PAW, Γ point, dipole correction) then relaxed it for up to 12 steps, towards 0.12 eV/Å. Atoms tagged 0 stayed where the potentials put them, and those tagged 2 moved as one body. The undoped stacks' and crystalline oxides' values were calculated beforehand in our DFT code, with the same PAW files. A threshold shift is the vacuum step of a blank, which is the same stack with a layer of HfO₂, less this stack's. The learned potential is poor for open 4f shells, so it melted Y in place of Dy, and only the DFT relaxation tells the two apart. There Dy is trivalent, with its 4f electrons held in the core, so their levels are left out of the gap.", "check_against_measurements": "This method missed its check: for six elements, differences between mean shifts were 0.32 V off, where 0.25 was allowed and predicting no change gives 0.44. That supports a large change's direction, and not its size. The other quantities are unchecked. Measured with Dy alone, in other stacks: about −0.25 V from a 1 nm cap, of which an unknown share reached the interface (Van Elshocht et al., Journal of Vacuum Science and Technology B 27, 209, 2009). No measured shift was compared for Hg.", "limits": "There is no silicon channel, gate metal or fixed charge, and the layer was put at the interface by hand. The potentials have no explicit long-range electrostatics. PET-MAD's energies favour large dipoles more than r²SCAN's do, so it probably exaggerates differences between layers. The slab's free faces can set its gap. The melt's height is fixed by an assumed volume for each oxide, which the added thickness mostly repeats.", "note": "This is one small glass. Its step scatters from glass to glass by 0.6 to 1.2 V, depending on the layer, so only the mean of many is a prediction. A state's shares are as our DFT code divides it among the atoms, and another division would give other shares.", "caution": "Some of these results are doubtful; see the notes after them.", "zero_of_the_shifts": "The blank only adds HfO₂ to HfO₂, which should shift nothing, yet its vacuum step lies 0.26 ± 0.05 V from that of the stack with no layer, for an unknown cause. So the zero of these shifts is unsure by about that much, and those from the blank were mostly more negative than the measured ones.", "left_out_of_the_mean_because": "the gap was under 0.2 eV", "r2SCAN": {"vacuum_step_hafnia_less_silica_eV": -1.399, "slab_gap_eV": 0.008, "highest_filled_state_shares": {"O": 0.94, "Si": 0.0, "Hf": 0.03, "Dy": 0.0, "Hg": 0.02}, "lowest_empty_state_shares": {"O": 0.95, "Si": 0.02, "Hf": 0.02, "Dy": 0.0, "Hg": 0.01}, "threshold_shift_V": 0.401, "largest_force_left_eV_per_angstrom": 0.231, "dopants": {"Dy": {"effective_coordination_number": 5.1, "oxygen_bond_angstrom": 2.276, "share_of_its_oxygens_on_Si": 0.12, "share_of_its_oxygens_on_Hf": 0.88}, "Hg": {"effective_coordination_number": 1.83, "oxygen_bond_angstrom": 2.149, "share_of_its_oxygens_on_Si": 0.5, "share_of_its_oxygens_on_Hf": 0.75}}, "Si_O_Si_bridges": 43, "oxygens_on_one_Si": 10, "O_O_bonds": 0}, "structure_from_the_learned_potentials": {"cell_angstrom": [10.5, 10.5, 29.0], "elements": "O O Si Si Si Si O Si O O O Si O O O O O O O O Si Si Si Si O O O O O O O Si O O O O O O Si O Si O O O Si Si Si Si O O Si Si Si O O O Si O O O O O O Si Si Si O O O O O O Hf O O O Hf O Hf O O Hf Hf O Hf O O O O Hf O Hf Hf O O O O O O O O O O O O O O O O Hf O O Hf Hf O Hf O O O O Hf Hf Hf O Hf Hf Hf Hf O O O O O O Hf O O O O Hf Hf O O Hf O Dy Hg O O Hg Dy Hg Hg O O O O O O Dy Dy O", "tags": "010000111110011101010010010000100010011011011011111011111011000100110000112111222221222122211122112221212111111212222112121212211211222112112121111111111111111111", "positions_angstrom": [[1.488, 1.186, 6.882], [3.817, 1.531, 9.82], [5.208, 3.607, 6.226], [2.001, 6.512, 8.447], [0.108, 1.765, 7.576], [2.524, 10.424, 6.656], [8.027, 2.656, 12.948], [9.157, 1.496, 13.329], [3.589, 3.272, 11.799], [3.143, 8.671, 12.334], [7.793, 8.908, 10.879], [10.142, 4.735, 7.876], [2.964, 9.984, 8.175], [8.24, 6.866, 9.318], [4.565, 9.56, 10.186], [10.297, 2.314, 14.163], [0.076, 7.246, 5.082], [1.265, 10.186, 10.658], [6.92, 10.474, 6.095], [5.757, 9.207, 12.512], [5.449, 0.636, 6.428], [6.545, 5.991, 6.368], [5.246, 5.601, 11.613], [3.738, 6.014, 6.091], [5.057, 3.62, 7.842], [6.933, 4.382, 9.884], [7.717, 6.801, 5.612], [5.443, 2.107, 5.749], [2.614, 6.814, 5.258], [1.752, 9.341, 5.724], [2.001, 7.437, 9.83], [5.653, 4.68, 8.906], [9.348, 0.839, 7.067], [1.266, 7.563, 7.451], [8.735, 5.604, 11.476], [9.539, 5.99, 7.056], [3.376, 6.123, 7.676], [6.228, 6.885, 11.42], [8.252, 5.366, 10.008], [9.103, 8.836, 6.197], [4.372, 9.584, 11.806], [0.154, 1.59, 9.211], [10.342, 3.314, 7.096], [9.716, 0.963, 11.832], [6.444, 2.959, 12.807], [9.23, 7.217, 6.012], [4.281, 1.906, 11.333], [6.976, 8.179, 12.088], [4.649, 5.199, 10.085], [9.243, 4.428, 9.138], [0.444, 1.131, 10.774], [4.172, 0.146, 9.054], [2.037, 3.535, 12.248], [5.869, 2.11, 11.513], [1.44, 4.988, 11.894], [0.602, 7.906, 11.882], [0.87, 8.588, 10.463], [7.96, 9.428, 8.292], [1.324, 2.305, 11.458], [10.092, 8.657, 9.487], [6.523, 4.466, 5.8], [3.907, 4.44, 5.663], [3.986, 0.092, 5.909], [8.481, 8.452, 9.501], [1.427, 7.761, 5.834], [8.323, 10.082, 6.865], [6.094, 4.516, 12.491], [3.976, 6.064, 12.462], [5.176, 6.732, 5.901], [1.083, 5.178, 8.487], [6.45, 5.825, 8.018], [5.37, 0.556, 8.048], [6.399, 9.862, 18.303], [5.441, 7.792, 18.953], [7.401, 4.186, 22.095], [7.946, 8.567, 19.073], [8.499, 1.892, 17.493], [9.005, 5.758, 20.301], [7.402, 7.967, 23.474], [0.406, 6.72, 21.893], [3.901, 4.192, 22.105], [5.652, 5.302, 22.378], [3.899, 7.97, 23.48], [10.153, 6.066, 17.802], [5.652, 0.058, 22.387], [0.401, 4.191, 22.104], [9.151, 1.421, 23.867], [5.776, 2.472, 14.198], [2.15, 1.426, 23.874], [3.901, 2.722, 23.498], [5.651, 1.423, 23.865], [0.298, 6.352, 19.658], [7.132, 6.803, 19.837], [4.023, 10.145, 18.287], [2.151, 9.118, 23.911], [2.151, 3.87, 23.918], [1.448, 3.133, 19.31], [1.793, 7.118, 14.456], [9.148, 3.866, 23.916], [0.404, 9.445, 22.095], [3.894, 1.473, 21.911], [4.138, 2.848, 19.082], [2.15, 6.676, 23.858], [6.526, 1.427, 18.202], [7.4, 1.468, 21.909], [8.936, 2.59, 19.272], [1.764, 5.042, 16.644], [2.225, 5.75, 19.702], [9.86, 3.274, 16.749], [2.137, 6.764, 12.551], [10.164, 5.35, 15.159], [3.889, 6.721, 21.894], [9.753, 9.456, 18.463], [0.403, 7.968, 23.479], [5.653, 9.114, 23.906], [2.151, 0.064, 22.392], [7.401, 9.441, 22.088], [2.12, 0.312, 20.259], [5.828, 5.316, 20.318], [3.9, 9.445, 22.095], [1.097, 6.962, 16.31], [0.401, 2.721, 23.499], [3.913, 1.049, 19.795], [9.152, 6.671, 23.846], [0.161, 1.706, 19.775], [9.151, 5.302, 22.378], [2.151, 5.308, 22.383], [2.757, 4.165, 18.192], [5.541, 10.495, 20.278], [5.654, 3.868, 23.917], [7.396, 3.54, 16.879], [8.234, 10.328, 17.266], [5.649, 6.674, 23.845], [0.403, 1.473, 21.912], [7.401, 2.719, 23.495], [7.568, 6.498, 15.753], [9.492, 10.487, 20.237], [9.15, 9.111, 23.904], [10.168, 8.458, 16.531], [8.653, 5.127, 16.717], [9.153, 0.058, 22.388], [0.743, 8.216, 19.281], [7.4, 6.715, 21.891], [0.85, 3.494, 15.45], [7.264, 5.757, 18.17], [8.162, 8.919, 15.309], [2.389, 9.738, 14.113], [4.576, 4.948, 17.56], [7.854, 7.927, 13.384], [4.156, 2.773, 15.291], [5.667, 6.785, 16.863], [2.971, 10.342, 16.492], [9.307, 5.576, 13.332], [3.895, 0.596, 12.246], [6.136, 8.928, 16.52], [2.121, 3.502, 13.861], [2.524, 2.653, 16.558], [0.016, 0.782, 17.978], [8.611, 0.288, 14.24], [6.111, 3.754, 18.699], [3.245, 8.017, 19.297], [2.741, 7.621, 17.277]]}, "structure_after_r2SCAN": {"cell_angstrom": [10.5, 10.5, 29.0], "elements": "O O Si Si Si Si O Si O O O Si O O O O O O O O Si Si Si Si O O O O O O O Si O O O O O O Si O Si O O O Si Si Si Si O O Si Si Si O O O Si O O O O O O Si Si Si O O O O O O Hf O O O Hf O Hf O O Hf Hf O Hf O O O O Hf O Hf Hf O O O O O O O O O O O O O O O O Hf O O Hf Hf O Hf O O O O Hf Hf Hf O Hf Hf Hf Hf O O O O O O Hf O O O O Hf Hf O O Hf O Dy Hg O O Hg Dy Hg Hg O O O O O O Dy Dy O", "tags": "010000111110011101010010010000100010011011011011111011111011000100110000112111222221222122211122112221212111111212222112121212211211222112112121111111111111111111", "positions_angstrom": [[1.488, 1.186, 6.882], [3.742, 1.497, 9.84], [5.208, 3.607, 6.226], [2.001, 6.512, 8.447], [0.108, 1.765, 7.576], [2.524, 10.424, 6.656], [8.0, 2.364, 12.905], [9.063, 1.119, 13.134], [3.54, 3.112, 11.918], [3.254, 8.424, 12.246], [7.7, 8.865, 10.807], [10.142, 4.735, 7.876], [2.964, 9.984, 8.175], [8.236, 6.873, 9.212], [4.597, 9.566, 10.189], [10.269, 1.693, 14.066], [0.076, 7.246, 5.082], [1.356, 10.179, 10.583], [6.92, 10.474, 6.095], [5.772, 9.111, 12.524], [5.449, 0.636, 6.428], [6.545, 5.991, 6.368], [5.265, 5.433, 11.66], [3.738, 6.014, 6.091], [5.057, 3.62, 7.842], [6.944, 4.39, 9.878], [7.717, 6.801, 5.612], [5.443, 2.107, 5.749], [2.614, 6.814, 5.258], [1.752, 9.341, 5.724], [1.953, 7.391, 9.878], [5.653, 4.68, 8.906], [9.348, 0.839, 7.067], [1.266, 7.563, 7.451], [8.828, 5.776, 11.333], [9.539, 5.99, 7.056], [3.376, 6.123, 7.676], [6.161, 6.766, 11.379], [8.244, 5.39, 9.915], [9.103, 8.836, 6.197], [4.362, 9.477, 11.814], [0.122, 1.566, 9.181], [10.342, 3.314, 7.096], [9.668, 0.725, 11.647], [6.424, 2.761, 12.763], [9.23, 7.217, 6.012], [4.218, 1.768, 11.365], [6.916, 8.076, 11.977], [4.636, 5.072, 10.136], [9.238, 4.401, 9.127], [0.443, 1.055, 10.68], [4.172, 0.146, 9.054], [1.964, 3.496, 12.11], [5.818, 1.974, 11.464], [1.568, 4.955, 11.561], [0.672, 8.082, 12.007], [0.899, 8.6, 10.481], [7.96, 9.428, 8.292], [1.206, 2.268, 11.394], [10.08, 8.64, 9.575], [6.523, 4.466, 5.8], [3.907, 4.44, 5.663], [3.986, 0.092, 5.909], [8.474, 8.443, 9.468], [1.427, 7.761, 5.834], [8.323, 10.082, 6.865], [6.205, 4.35, 12.462], [4.052, 5.815, 12.643], [5.176, 6.732, 5.901], [1.083, 5.178, 8.487], [6.45, 5.825, 8.018], [5.37, 0.556, 8.048], [6.024, 9.422, 17.965], [5.092, 7.369, 18.586], [6.995, 3.748, 21.73], [7.593, 8.123, 18.712], [8.186, 1.449, 17.193], [8.619, 5.318, 19.936], [6.996, 7.529, 23.109], [0.0, 6.282, 21.528], [3.495, 3.754, 21.74], [5.246, 4.865, 22.014], [3.494, 7.532, 23.115], [9.801, 5.617, 17.502], [5.246, -0.38, 22.022], [-0.004, 3.753, 21.74], [8.745, 0.983, 23.502], [5.725, 2.302, 14.142], [1.744, 0.988, 23.509], [3.495, 2.284, 23.133], [5.246, 0.985, 23.5], [-0.061, 5.898, 19.358], [6.777, 6.375, 19.482], [3.653, 9.736, 17.849], [1.746, 8.68, 23.546], [1.745, 3.432, 23.553], [1.173, 2.639, 18.971], [1.554, 6.69, 14.244], [8.742, 3.428, 23.551], [-0.002, 9.007, 21.73], [3.488, 1.035, 21.546], [3.864, 2.434, 18.842], [1.744, 6.238, 23.493], [6.205, 1.003, 17.892], [6.994, 1.03, 21.544], [8.649, 2.114, 18.982], [1.471, 4.597, 16.506], [1.877, 5.288, 19.46], [9.541, 2.836, 16.465], [2.256, 6.638, 12.42], [9.938, 4.909, 14.969], [3.483, 6.283, 21.529], [9.421, 8.978, 18.138], [-0.003, 7.53, 23.114], [5.248, 8.676, 23.541], [1.746, -0.374, 22.027], [6.996, 9.003, 21.723], [1.722, -0.142, 19.883], [5.445, 4.912, 19.947], [3.494, 9.007, 21.73], [0.815, 6.502, 16.071], [-0.005, 2.283, 23.134], [3.519, 0.6, 19.391], [8.747, 6.233, 23.481], [-0.075, 1.206, 19.435], [8.745, 4.864, 22.013], [1.745, 4.87, 22.018], [2.522, 3.799, 18.025], [5.128, 10.032, 19.898], [5.248, 3.43, 23.552], [7.094, 3.091, 16.603], [7.902, 9.903, 16.958], [5.244, 6.236, 23.48], [-0.003, 1.035, 21.547], [6.995, 2.281, 23.13], [7.281, 6.127, 15.43], [9.116, 10.046, 19.89], [8.744, 8.673, 23.539], [9.848, 7.994, 16.257], [8.337, 4.695, 16.399], [8.747, -0.38, 22.023], [0.398, 7.749, 18.956], [6.994, 6.277, 21.526], [0.687, 3.042, 15.325], [6.914, 5.346, 17.793], [7.878, 8.464, 15.16], [1.274, 9.431, 13.738], [4.301, 4.475, 17.233], [7.906, 7.698, 13.171], [4.016, 2.354, 15.13], [5.291, 6.35, 16.507], [2.466, 9.845, 16.033], [9.336, 5.271, 13.112], [3.852, 0.466, 12.282], [5.823, 8.485, 16.189], [1.741, 3.514, 13.704], [2.346, 2.211, 16.298], [-0.282, 0.285, 17.648], [8.48, -0.147, 13.954], [5.818, 3.32, 18.406], [2.932, 7.612, 19.031], [2.466, 7.117, 17.032]]}, "notes_on_the_results": {"known_limit": "Where our DFT code holds a lanthanide's 4f shell in the core, it uses pslibrary's PAW files with an added f projector. That projector was set by agreement with VASP, so a repeat in VASP isn't wholly independent. "}, "run_times": ["melt and quench of 2 cells with the learned potential PET-MAD, 64 runs (162 atoms): 2,277 to 5,205 s each on 4 vCPUs (AMD EPYC, Intel Xeon).", "r²SCAN relaxation in our DFT code, 122 runs (162 atoms): 187 to 1,549 s each on 16 vCPUs (AMD EPYC, Intel Xeon).", "HSE06 single point in our DFT code, 3 runs (162 atoms): 560 to 1,473 s each on 16 vCPUs (AMD EPYC, Intel Xeon)."]}